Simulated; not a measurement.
{"formula": "Pr5Bi3", "space_group": "P6_3/mcm", "property": "optical response and colour of a metal", "method": {"name": "r²SCAN+rVV10", "program": "our DFT code", "known_error": "In our tests on 21 metals, its reflectance near 633 nm missed the measured one by 4 percentage points in the median, but by 19 to 28 in copper, TiN and AuAl₂, and in an earlier test by 38 in VN."}, "notes": ["The spectrum is that of independent particles, without local fields or spin–orbit coupling. The free electrons' damping isn't calculated, but taken as 0.1 eV. The transitions between bands are smeared by 0.1 eV, and their lifetimes, which would smooth peaks and dips, are left out.", "A reflectance is a flat surface's at normal incidence, and the colour is that of its mirror reflection in daylight. They and ε are means over polarisations. The film is free-standing and has that mean ε, and the sunlight is AM1.5G. The sphere is far smaller than the wavelength, and a value for a range is a mean over photon energy. The dip is the lowest clear local minimum from 390 to 750 nm, and its place is only rough.", "The 4f electrons of Pr are held in the core, so every transition from or to them is missing.", "The lowest plasmon is taken as the first energy at which ε₁ rises through zero with an ε₂ under 2, or under 5 if that zero is sharp. The strongest peak of energy loss can lie far higher. Over 8 eV ε₁ often grazes zero, so the plasmon can be many eV wide, and another zero could have counted. Its energy hasn't been tested against measurement.", "The remaining notes are on the crystal's structure and ground state.", "Pr is calculated as trivalent, with its 4f electrons held in the core, so their moment and levels are left out. Its PAW file is pslibrary's, regenerated with an added f projector that was set by agreement with VASP.", "The ground state's values with spin–orbit coupling are our DFT code's without it, plus the changes that VASP finds in r²SCAN, since our DFT code can't add it with our PAW files that hold 4f electrons in the core."], "caution": "The crystal's structure or ground state is in some doubt; see the notes after the results.", "values": {"unscreened_plasma_energy_of_free_electrons_eV": 2.72, "least_unscreened_plasma_energy_over_polarisations_eV": 1.97, "polarisation_of_plasmon_and_onset": "along c", "interband_onset_eV": null, "reflectance_percent": {"450 nm": 44, "550 nm": 37, "633 nm": 40, "650 nm": 42}, "permittivity_at_633_nm": {"ε1": 4.7, "ε2": 12}, "dip_in_reflectance": {"wavelength_nm": 560, "reflectance_percent": 36}, "interband_ε2": {"0.5 eV": 25, "0.75 eV": 12, "1 eV": 11, "1.25 eV": 15, "1.5 eV": 17, "2 eV": 11, "3 eV": 14, "5 eV": 11}, "colour_CIELAB": {"L*": 68, "a*": 3, "b*": -6, "C*": 6}, "sunlight_absorbed_by_an_opaque_piece_percent": 56, "daylight_through_a_10_nm_film_percent": 37, "absorption_of_a_small_sphere_in_water_um2_per_um3": {"400 to 700 nm": 13, "700 to 1350 nm": 6.4}, "mean_interband_ε2_from_800_to_2500_nm": 14}, "structure": {"cell": {"a": 9.537, "c": 6.592}, "sites": [["Pr", "4d", "1/3", "2/3", 0], ["Pr", "6g", 0.2496, 0, 0.25], ["Bi", "6g", 0.6145, 0, 0.25]], "relaxed_in": "r²SCAN+rVV10", "starting_structure": "a calculated one from the Materials Project"}, "ground_state": {"method": "r²SCAN+rVV10", "program": "our DFT code", "energy_above_hull_meV_per_atom": 0, "magnetic_order_without_4f_moments": "none"}, "notes_on_the_results": {"notes": ["The free electrons' plasma energy is 2.72 eV (2.0 across c and 3.8 along c). The plasmon is given for light polarised along c, where the crystal conducts best. That polarisation's ε₁ first rises through zero at 1.02 eV, but with an ε₂ of 10 that is too damped to count as a plasmon. The lowest zero that is sharp, or has little loss, is the plasmon at 13.48 eV.", "Up to 8 eV, the mean ε₂ of the transitions between bands has local peaks of 17 at 1.4 eV, 15 at 2.8 eV and 14 at 4.4 eV. For light polarised along c, the ε₂ of the transitions between bands is already over 1 at 0.3 eV, the lowest energy that is looked at, so no onset is given. A clear window, in which it stays under 1 just above the plasmon, is looked for only where the plasmon lies under 5 eV.", "The absorption of a small sphere of it in water has no strong, clear peak between 0.5 and 5 eV, but rises to 46 μm² per μm³ by 5 eV. The sphere's plasmon needs ε₁ near −3.5 and a small ε₂.", "From 2.96 eV to 3.35 eV, ε₁ is negative for one polarisation and positive for another, and that is the widest of several such stretches. But to count as hyperbolic it has to be larger in size than ε₂ in both, and no such range is 0.05 eV wide. Within that stretch it comes nearest at 3.16 eV, where ε is 4.9 + 11i across c and −3.0 + 13i along c.", "The remaining notes are on the crystal's structure and ground state.", "Learned potentials relaxed some other structures of this formula and put them higher, and DFT didn't calculate them, so one may still be lower."]}, "run_times": {"this_property": ["Our DFT code, r²SCAN+rVV10 single point with independent-particle optics (16 atoms, 175 k-points, 189 empty bands): 17 min on 16 vCPUs (AMD EPYC)."]}}